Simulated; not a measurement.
{"formula": "SrAlF5", "space_group": "P2_12_12_1", "property": "effective masses", "method": {"name": "r²SCAN without spin–orbit coupling or phonons, as the bare bands' conductivity masses, averaged over each edge's carriers at 300 K", "program": "The DFT code and BoltzTraP2 26.3.1", "known_error": "We have no test on bands as narrow as its holes', whose masses depend strongly on the functional, and whose real carriers often hop as small polarons, while in our tests the electrons' masses of 12 semiconductors were 8% off HSE06's."}, "notes": ["A carrier's mass is the harmonic mean over directions.", "The distance to the next band is the least at one k-point, among the states within 0.1 eV of the edge.", "The remaining notes are on the crystal's structure and ground state.", "The gap of a halide in r²SCAN is typically 25 to 35% too narrow, by our tests."], "values": {"electron_mass_mₑ": 0.52, "electron_masses_by_direction_mₑ": {"along b": 0.51, "along a": 0.53, "along c": 0.53}, "electron_density_of_states_mass_mₑ": 0.52, "effective_density_of_conduction_states_at_300_K_per_cm3": 9.4e+18, "conduction_bottom_at": "Γ", "distance_to_the_next_conduction_band_eV": 0.74, "hole_mass_mₑ": 7.9, "hole_masses_by_direction_mₑ": {"along a": 4.8, "along b": 9.5, "along c": 15}, "hole_density_of_states_mass_mₑ": 7.8, "effective_density_of_valence_states_at_300_K_per_cm3": 5.4e+20, "valence_top_at": "Γ", "distance_to_the_next_valence_band_eV": 0.0}, "structure": {"cell": {"a": 4.859, "b": 5.343, "c": 13.197}, "sites": [["Sr", "4a", 0.237, 0.1539, 0.3439], ["Al", "4a", 0.1925, 0.147, 0.0884], ["F", "4a", 0.036, 0.8468, 0.4916], ["F", "4a", 0.0565, 0.8799, 0.027], ["F", "4a", 0.0779, 0.6448, 0.3181], ["F", "4a", 0.1099, 0.0419, 0.6724], ["F", "4a", 0.1829, 0.5766, 0.646]], "relaxed_in": "r²SCAN", "starting_structure": "a guess, made by putting other elements into another crystal's structure, and relaxing or resizing it with learned potentials"}, "ground_state": {"method": "r²SCAN", "program": "dft", "energy_above_hull_meV_per_atom": 10, "magnetic_order": "none"}, "notes_on_the_results": {"notes": ["The remaining notes are on the crystal's structure and ground state.", "The crystal lies 10 meV per atom above another structure of this formula, a measured one (COD 1545625) in space group P2_1/c."]}, "run_times": {"this_property": ["r²SCAN single point with band energies, 6 runs (28 atoms, 32 k-points): from 13 s (bands at 26 k-points) to 41 s (bands at 320 k-points) on 16 vCPUs (AMD EPYC), summing to 2.5 min.", "BoltzTraP2, band interpolation and Boltzmann transport (28 atoms, 13 bands, 233 irreducible k-points): 24 s on 4 vCPUs (AMD EPYC).", "Together these used 42 vCPU-minutes."]}}